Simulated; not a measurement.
{"formula": "Mn3AsN", "space_group": "I4/mcm", "property": "band gap", "method": {"name": "HSE06, without phonons or spin–orbit coupling", "program": "dft", "known_error": "In our tests on 44 magnetic insulators of 3d metals, HSE06 missed the measured gap, mostly an edge of absorption, by 0.7 eV on average, and was usually too wide."}, "notes": ["Whether the gap is direct is judged in the zone of the magnetic cell, which is twice as large as the crystal's primitive cell and folds its bands.", "HSE06 can hold up moments and open a false gap in a compound that is really a metal, as many with one d electron or a mixed valence are.", "The remaining notes are on the crystal's structure and ground state.", "r²SCAN can give a metal moments that are too large, or that the real one lacks, and can choose the wrong order.", "r²SCAN's large moments on Mn made several metals' volumes over 5% too large in our tests."], "caution": "The crystal's structure or ground state is in some doubt; see the notes after the results.", "structure": {"cell": {"a": 5.739, "c": 8.324}, "sites": [["Mn", "4a", 0, 0, 0.25], ["Mn", "8h", 0.191, 0.691, 0], ["As", "4b", 0, 0.5, 0.25], ["N", "4c", 0, 0, 0]], "relaxed_in": "r²SCAN", "starting_structure": "a calculated one from the Alexandria database"}, "values": {"band_gap_eV": 0.11, "gap_type": "indirect", "least_direct_gap_eV": 0.75}, "ground_state": {"method": "r²SCAN", "program": "dft", "energy_above_hull_meV_per_atom": 29, "band_gap_eV": 0.0, "magnetic_order": "antiferromagnetic"}, "notes_on_the_results": {"notes": ["The remaining notes are on the crystal's structure and ground state.", "In its magnetic order, a distortion strains the crystal by up to 1.4% and shifts atoms by up to 0.06 Å, which is averaged out in the structure that is given.", "The ground state's bands, in r²SCAN, touch or overlap only slightly, and that functional can close a real gap."]}, "run_times": {"this_property": ["HSE06 single point with band energies, 3 runs (20 atoms, 75 k-points, spin-polarised): from 73 s (bands at 5 k-points) to 2.1 min (bands at 9 k-points) on 16 vCPUs (AMD EPYC), summing to 5.0 min.", "HSE06 single point with band energies (20 atoms, 75 k-points, bands at 5 k-points, spin-polarised): 88 s on 32 vCPUs (AMD EPYC).", "PBEsol+U single point, 2 runs (20 atoms, 8 k-points, spin-polarised): 6 to 10 s each on 4 vCPUs (AMD EPYC).", "PBEsol+U search for the lowest filling of the orbitals (20 atoms, 8 k-points, spin-polarised, light settings): 9 s on 4 vCPUs (AMD EPYC).", "Together these used 2.1 vCPU-hours."]}}